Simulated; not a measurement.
{"formula": "KTl3In2I6", "space_group": "C2/m", "property": "effective masses", "method": {"name": "r²SCAN+rVV10 without spin–orbit coupling or phonons, as the bare bands' conductivity masses, averaged over each edge's carriers at 300 K", "program": "The DFT code and BoltzTraP2 26.3.1", "known_error": "Without spin–orbit coupling, masses in compounds of Tl, Pb, Bi, Po or At can be far off, and in our tests on two lead chalcogenides were about four times the measured ones or more."}, "notes": ["A carrier's mass is the harmonic mean over directions.", "The distance to the next band is the least at one k-point, among the states within 0.1 eV of the edge.", "Spin–orbit coupling on its heavy atoms can change the masses markedly.", "Coordinates of k are in the reciprocal axes of the conventional cell.", "The remaining notes are on the crystal's structure and ground state.", "Without spin–orbit coupling, the gap in r²SCAN+rVV10 of a halide of Tl or Pb is typically about 10% too narrow.", "With spin–orbit coupling a gap in r²SCAN+rVV10 is usually too narrow, so it needn't be nearer the real one than the gap without."], "structure": {"cell": {"a": 8.504, "b": 14.734, "c": 8.499, "beta": 109.49}, "sites": [["K", "2a", 0, 0, 0], ["Tl", "2d", 0, 0.5, 0.5], ["Tl", "4h", 0, 0.1657, 0.5], ["In", "4g", 0, 0.3329, 0], ["I", "4i", 0.2518, 0, 0.753], ["I", "8j", 0.2505, 0.333, 0.7526]], "relaxed_in": "r²SCAN+rVV10", "starting_structure": "a calculated one from the Alexandria database"}, "values": {"electron_mass_mₑ": 0.37, "electron_masses_by_direction_mₑ": {"at 16° from c": 0.33, "along b": 0.37, "at 16° from the normal to the bc plane": 0.4}, "electron_density_of_states_mass_mₑ": 0.61, "effective_density_of_conduction_states_at_300_K_per_cm3": 1.2e+19, "conduction_bottom_at": "zone-boundary point k = (0, 1, 0)", "distance_to_the_next_conduction_band_eV": 0.52, "hole_mass_mₑ": 0.56, "hole_masses_by_direction_mₑ": {"at 15° from c": 0.42, "at 15° from the normal to the bc plane": 0.59, "along b": 0.76}, "hole_density_of_states_mass_mₑ": 0.74, "effective_density_of_valence_states_at_300_K_per_cm3": 1.6e+19, "valence_top_at": "zone-boundary point k = (0, 1, 0)", "distance_to_the_next_valence_band_eV": 0.25}, "ground_state": {"method": "r²SCAN+rVV10", "program": "dft", "energy_above_hull_meV_per_atom": 33, "magnetic_order": "none"}, "run_times": {"this_property": ["r²SCAN+rVV10 single point with band energies, 6 runs (12 atoms, 3×3×3 k-mesh): from 13 s (bands at 39 k-points) to 53 s (bands at 320 k-points) on 16 vCPUs (Intel Xeon), summing to 3.4 min.", "BoltzTraP2, band interpolation and Boltzmann transport (12 atoms, 4 bands, 588 irreducible k-points): 14 s on 4 vCPUs (AMD EPYC).", "Together these used 55 vCPU-minutes."]}}